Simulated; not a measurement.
{"formula": "Cs2CoP4O12", "space_group": "P2_1/c", "property": "relaxed structure and formation energy", "method": {"name": "r²SCAN+U (U = 2.3 eV on Co)", "program": "dft", "known_error": "On oxides and halides with a U in our tests, it missed measured formation enthalpies by 0.03 eV per atom and volumes by 1% on average. Its competing phases and elements may have used any of our builds. Put on one zero, their energies agreed within 0.13 meV per atom in nine of ten, but about one magnetic run in fifty ended in another state."}, "notes": ["A learned potential took the relaxation's first steps, and DFT finished it. No distortion of lower symmetry was looked for, except any that an order of spins or orbitals brings, so the crystal may be unstable against one.", "The hull is built from a list of measured and predicted phases of these elements, in the same method. Most of those were relaxed by a learned potential and then loosely by DFT, which in a few left the potential's cell as it was.", "The energies of the metals with a U, and of O₂, F₂ and Cl₂, each have a shift that is fitted to measured formation enthalpies.", "A label such as Cs1 counts that element's sites, in the structure's order.", "The formation energy is relative to bcc Cs, Co's fitted energy, black P (measured enthalpies usually start from red P or else from white P, which lies higher) and O₂'s fitted energy.", "Our list of phases has no other structure of this formula, so none was compared.", "In our tests on oxides, the gap in r²SCAN with a U missed measured ones by 0.5 eV on average, and was about as often too wide as too narrow.", "r²SCAN+U can choose the wrong magnetic order, or give one to a crystal that really has none."], "caution": "Some of these results are doubtful; see the notes after them.", "structure": {"cell": {"a": 8.48, "b": 12.205, "c": 12.933, "beta": 111.06}, "sites": [["Cs", "4e", 0.0882, 0.1083, 0.3283], ["Cs", "4e", 0.2466, 0.0606, 0.0233], ["Co", "4e", 0.4579, 0.7312, 0.189], ["P", "4e", 0.1254, 0.7324, 0.9731], ["P", "4e", 0.1774, 0.1445, 0.692], ["P", "4e", 0.43, 0.7251, 0.9297], ["P", "4e", 0.4764, 0.0426, 0.6835], ["O", "4e", 0.0319, 0.1487, 0.569], ["O", "4e", 0.0727, 0.6565, 0.4271], ["O", "4e", 0.1016, 0.1129, 0.7741], ["O", "4e", 0.202, 0.7154, 0.0953], ["O", "4e", 0.2469, 0.677, 0.9152], ["O", "4e", 0.2801, 0.0418, 0.6682], ["O", "4e", 0.2828, 0.2458, 0.7084], ["O", "4e", 0.4188, 0.6996, 0.3367], ["O", "4e", 0.4224, 0.6011, 0.7123], ["O", "4e", 0.4748, 0.0711, 0.3319], ["O", "4e", 0.4727, 0.114, 0.5777], ["O", "4e", 0.4879, 0.2302, 0.9559]], "relaxed_in": "r²SCAN+U (U = 2.3 eV on Co)", "before_relaxation": {"source": "a calculated one from the Materials Project", "space_group": "P2_1/c", "cell": {"a": 8.582, "b": 12.321, "c": 13.018, "beta": 110.97}, "sites": [["Cs", "4e", 0.0893, 0.1079, 0.3301], ["Cs", "4e", 0.2478, 0.0589, 0.0222], ["Co", "4e", 0.4596, 0.7331, 0.1879], ["P", "4e", 0.1245, 0.7331, 0.9724], ["P", "4e", 0.1782, 0.144, 0.6927], ["P", "4e", 0.4272, 0.7251, 0.9276], ["P", "4e", 0.4761, 0.0423, 0.6842], ["O", "4e", 0.0327, 0.1493, 0.5697], ["O", "4e", 0.071, 0.6555, 0.4279], ["O", "4e", 0.1033, 0.1108, 0.7752], ["O", "4e", 0.2028, 0.714, 0.0947], ["O", "4e", 0.2441, 0.6782, 0.9125], ["O", "4e", 0.28, 0.0419, 0.667], ["O", "4e", 0.283, 0.2457, 0.7104], ["O", "4e", 0.4166, 0.6997, 0.334], ["O", "4e", 0.4239, 0.6, 0.7105], ["O", "4e", 0.4746, 0.0715, 0.331], ["O", "4e", 0.4758, 0.1138, 0.5788], ["O", "4e", 0.4908, 0.2293, 0.958]]}}, "values": {"formation_energy_eV_per_atom": -2.407, "energy_above_hull_meV_per_atom": 0, "band_gap_eV": 3.98, "gap_is_direct": true, "least_direct_gap_eV": 3.98, "density_g_per_cm3": 3.41, "volume_Å3_per_atom": 16.44, "magnetic_order": "antiferromagnetic", "kind_of_order_is_decided_in_this_method": true, "net_moment_μB_per_formula_unit": 0.0, "dimensions_of_bonding": 3, "is_polar": false, "nearest_neighbours_Å": {"P–O": 1.48, "Co–O": 2.08, "Cs–O": 3.07}, "neighbours": {"Cs1": "12 O at 3.14 to 3.76 Å [3 more O at 4.18 to 4.29 Å]", "Cs2": "7 O at 3.07 to 3.30 Å [1 more O at 3.76 Å]", "Co": "6 O at 2.08 to 2.14 Å [CoO₆ octahedron, angles 86 to 97°]", "P1, P2, P3 and P4": "4 O at 1.48 to 1.63 Å", "O1": "2 P at 1.61 and 1.63 Å (127° apart) and 2 Cs at 3.35 and 3.69 Å", "O2 and O3": "1 P at 1.48 Å and 3 Cs at 3.07 to 3.48 Å", "O4, O8, O9 and O10": "1 P at 1.48 to 1.49 Å, 1 Co at 2.08 to 2.11 Å (P–O–Co 122 to 139°) and 1 Cs at 3.08 to 3.29 Å", "O5, O6 and O11": "2 P at 1.60 to 1.62 Å (123 to 131° apart) and 1 Cs at 3.63 to 3.76 Å", "O7": "1 P at 1.50 Å, 1 Co at 2.14 Å (P–O–Co 129°) and 2 Cs at 3.18 and 3.30 Å", "O12": "1 P at 1.49 Å, 1 Co at 2.14 Å (P–O–Co 128°) and 2 Cs at 3.24 and 3.75 Å"}, "shortest_distances_of_other_pairs_Å": {"Cs–P": 3.68}, "lowest_mixture_of_other_formulas": [{"formula": "CsCoP3O9", "space_group": "R3", "share_of_atoms": 0.737, "formation_energy_eV_per_atom": -2.35, "structure_is_from": "OQMD"}, {"formula": "CsPO3", "space_group": "P2_1/c", "share_of_atoms": 0.263, "formation_energy_eV_per_atom": -2.541, "structure_is_from": "the Materials Project"}], "energy_above_that_mixture_meV_per_atom": -7}, "notes_on_the_results": {"notes": ["The lowest orders that were compared lie within 1 meV per magnetic atom of each other, so in this method the crystal would order only below about 10 K, if at all, unless other pairs of spins couple more strongly.", "Through its 6 O, Co shares corners with 6 P. Through their 4 O, P1 and P2 each share corners with 1 Co and 2 P (P–O–P 123 to 127°). Through their 4 O, P3 and P4 each share corners with 2 Co and 2 P (P–O–P 123 to 131°). That count leaves out Cs.", "The relaxed crystal is itself among the listed phases, one from the Materials Project, and the Materials Project or the COD lists a sample in its space group.", "Occupations of the d shells' natural orbitals, out of 1 for each spin, with U = 2.3 eV on Co: Co, majority 1.00 × 3, 0.99 × 2 and minority 1.00 × 2, 0.09 × 2, 0.03.", "The electrons with a U may settle in several states, and this is the lowest that a search found in this cell.", "The band gap is direct, at the zone-boundary point k = (0, 0.5, 0). The conduction bands are as low at the zone-boundary point k = (0.5, 0.5, 0), to within 0.01 eV. Here k is in the reciprocal axes of the conventional cell."]}, "run_times": {"relaxation_and_ground_state": ["The learned potential PET-OMat, first guess at the structure, which DFT may not use (76 atoms): 24 s on 4 vCPUs (Intel Xeon).", "r²SCAN+U single point, 31 runs: from 11 s (76 atoms, 12 k-points, light settings) to 3.4 min (76 atoms, 45 k-points, spin-polarised) on 16 vCPUs, summing to 24 min.", "r²SCAN+U search for the lowest filling of the orbitals, 2 runs (76 atoms, 4 k-points, spin-polarised, light settings): 65 s to 28 min each on 16 vCPUs (AMD EPYC).", "r²SCAN+U relaxation (76 atoms, 12 k-points, spin-polarised, 8 steps): 82 s on 16 vCPUs (AMD EPYC).", "r²SCAN+U single point with band energies, 2 runs (76 atoms, 45 k-points, spin-polarised): 2.6 min (bands at 38 k-points) and 3.1 min (bands at 49 k-points) on 16 vCPUs.", "Together these used 16 vCPU-hours."]}}